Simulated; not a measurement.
{"formula": "C3H7NNiO7", "space_group": "P2_12_12_1", "property": "electric field gradients and quadrupole couplings", "method": {"name": "r²SCAN+U+rVV10 (U = 2.4 eV on Ni)", "program": "our DFT code", "known_error": "In our tests on 74 crystals, none a known magnet or with a U, 83 quadrupole couplings lay typically 10% from the measured ones, but small ones can be far off, and in four salts with nearly degenerate d orbitals Fe's Mössbauer splittings were mostly 1.6 to 3 times too large."}, "notes": ["The gradients are for atoms at rest. Vzz is the tensor's principal value of largest size. A coupling is the size of eQVzz/h, for the isotope's tabulated quadrupole moment Q (Stone, IAEA, INDC(NDS)-0833, 2021). A site's number counts its element's sites in the structure's order.", "The gradient at Ni is less sure than the known error says. In our repeats of gradients over 0.3 × 10²¹ V/m² that passed our other checks, our DFT code's and VASP's sizes differed by over a quarter at 17 of 48 sites of Ni and 12 of 44 of Ir, against 4% of all others.", "The gradients are those of the magnetic state, whose order, uneven filling of the orbitals or slight distortion can give a site a gradient or an asymmetry that the structure's symmetry forbids. Where it makes a site's atoms differ, the largest is given. An NQR line leaves out the hyperfine field of that order, which would split it.", "Our tests had no ²H, and no ¹⁴N in a molecule. Where water or a CH₃, NH₃ or NH₄ group turns, a measured coupling is an average, and can be far smaller.", "The remaining notes are on the crystal's structure and ground state.", "In our tests on oxides of divalent Mn or Ni, the gap in r²SCAN with a U was mostly too narrow, by up to 1.8 eV.", "r²SCAN+U+rVV10 can choose the wrong magnetic order, or give one to a crystal that really has none."], "caution": "Some of these results are doubtful; see the notes after them.", "values": {"sites": {"N": {"Vzz_1e21_V_per_m2": 8.67, "asymmetry": 0.16, "Vzz_axis": "towards a neighbouring O", "isotope": "14N", "quadrupole_coupling_size_MHz": 4.28, "highest_NQR_line_MHz": 3.38}, "H1": {"Vzz_1e21_V_per_m2": 2.79, "asymmetry": 0.06, "isotope": "2H", "quadrupole_coupling_size_MHz": 0.193, "highest_NQR_line_MHz": 0.147}, "H2": {"Vzz_1e21_V_per_m2": 2.1, "asymmetry": 0.07, "isotope": "2H", "quadrupole_coupling_size_MHz": 0.145, "highest_NQR_line_MHz": 0.112}, "H3": {"Vzz_1e21_V_per_m2": 2.52, "asymmetry": 0.03, "isotope": "2H", "quadrupole_coupling_size_MHz": 0.174, "highest_NQR_line_MHz": 0.132}, "H4": {"Vzz_1e21_V_per_m2": 2.78, "asymmetry": 0.05, "isotope": "2H", "quadrupole_coupling_size_MHz": 0.192, "highest_NQR_line_MHz": 0.146}, "H5": {"Vzz_1e21_V_per_m2": 2.53, "asymmetry": 0.04, "isotope": "2H", "quadrupole_coupling_size_MHz": 0.175, "highest_NQR_line_MHz": 0.132}, "H6": {"Vzz_1e21_V_per_m2": 2.48, "asymmetry": 0.29, "isotope": "2H", "quadrupole_coupling_size_MHz": 0.171, "highest_NQR_line_MHz": 0.141}, "H7": {"Vzz_1e21_V_per_m2": 2.54, "asymmetry": 0.03, "isotope": "2H", "quadrupole_coupling_size_MHz": 0.176, "highest_NQR_line_MHz": 0.133}, "Ni": {"Vzz_1e21_V_per_m2": -1.22, "asymmetry": 0.75, "isotope": "61Ni", "quadrupole_coupling_size_MHz": 4.76, "highest_NQR_line_MHz": 2.59}, "C1": {"Vzz_1e21_V_per_m2": 4.19, "asymmetry": 0.46}, "C2": {"Vzz_1e21_V_per_m2": 4.33, "asymmetry": 0.54}, "C3": {"Vzz_1e21_V_per_m2": 4.37, "asymmetry": 0.54}, "O1": {"Vzz_1e21_V_per_m2": -11.4, "asymmetry": 0.58, "isotope": "17O", "quadrupole_coupling_size_MHz": 7.04, "highest_NQR_line_MHz": 2.0}, "O2": {"Vzz_1e21_V_per_m2": 26.3, "asymmetry": 0.71, "isotope": "17O", "quadrupole_coupling_size_MHz": 16.3, "highest_NQR_line_MHz": 4.52}, "O3": {"Vzz_1e21_V_per_m2": -10.4, "asymmetry": 0.78, "isotope": "17O", "quadrupole_coupling_size_MHz": 6.41, "highest_NQR_line_MHz": 1.76}, "O4": {"Vzz_1e21_V_per_m2": -11.0, "asymmetry": 0.64, "isotope": "17O", "quadrupole_coupling_size_MHz": 6.8, "highest_NQR_line_MHz": 1.91}, "O5": {"Vzz_1e21_V_per_m2": -11.9, "asymmetry": 0.57, "isotope": "17O", "quadrupole_coupling_size_MHz": 7.39, "highest_NQR_line_MHz": 2.1}, "O6": {"Vzz_1e21_V_per_m2": -10.2, "asymmetry": 0.84, "isotope": "17O", "quadrupole_coupling_size_MHz": 6.3, "highest_NQR_line_MHz": 1.71}, "O7": {"Vzz_1e21_V_per_m2": -9.63, "asymmetry": 0.9, "isotope": "17O", "quadrupole_coupling_size_MHz": 5.96, "highest_NQR_line_MHz": 1.6}}}, "structure": {"cell": {"a": 7.549, "b": 7.829, "c": 12.498}, "sites": [["N", "4a", 0.0304, 0.067, 0.2489], ["H", "4a", 0.0212, 0.564, 0.3275], ["H", "4a", 0.0661, 0.6117, 0.1974], ["H", "4a", 0.0848, 0.1857, 0.7293], ["H", "4a", 0.1418, 0.1438, 0.2502], ["H", "4a", 0.1232, 0.3083, 0.0402], ["H", "4a", 0.1663, 0.9068, 0.3365], ["H", "4a", 0.224, 0.2023, 0.4748], ["Ni", "4a", 0.0436, 0.4914, 0.5796], ["C", "4a", 0.0505, 0.7331, 0.7565], ["C", "4a", 0.1814, 0.7616, 0.0376], ["C", "4a", 0.2174, 0.2702, 0.9776], ["O", "4a", 0.0349, 0.836, 0.0425], ["O", "4a", 0.0777, 0.8992, 0.2766], ["O", "4a", 0.103, 0.8605, 0.8094], ["O", "4a", 0.146, 0.659, 0.6888], ["O", "4a", 0.1511, 0.6365, 0.4589], ["O", "4a", 0.1877, 0.1327, 0.9278], ["O", "4a", 0.2273, 0.6443, 0.1015]], "relaxed_in": "r²SCAN+U+rVV10 (U = 2.4 eV on Ni)", "starting_structure": "a measured one from the Crystallography Open Database"}, "ground_state": {"method": "r²SCAN+U+rVV10", "program": "our DFT code", "energy_above_hull_meV_per_atom": 217, "magnetic_order": "antiferromagnetic"}, "notes_on_the_results": {"notes": ["By Löwdin's projections, N's p orbital along the axis of Vzz holds 1.00 electrons, and the two across it 1.42 each on average. These counts move charge from anions to cations, so they compare only between sites with like neighbours, and to about 0.03 electron. In our tests such counts followed large changes of a gradient, but not always those of about 10%.", "Where the asymmetry is near 1, Vzz's sign and axis say little."]}, "run_times": {"this_property": ["Our DFT code, r²SCAN+U+rVV10 single point with electric field gradients (76 atoms, 75 k-points, spin-polarised): 2.1 min on 16 vCPUs (AMD EPYC).", "Our DFT code, r²SCAN+U+rVV10 single point (76 atoms, 75 k-points, spin-polarised): 6.0 min on 16 vCPUs (Intel Xeon).", "Together these used 2.2 vCPU-hours."]}}